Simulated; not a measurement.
{"formula": "In3AlO6", "space_group": "R-3", "property": "spin–orbit splittings at the band edges", "method": {"name": "r²SCAN with spin–orbit coupling", "program": "dft", "known_error": "In our tests on 11 semiconductors with no atom heavier than tellurium, r²SCAN's split-off energies were typically 5% under the measured ones (in Carrier and Wei, arXiv:cond-mat/0403409), while its gaps are usually too narrow, and its spin splittings have had only one test against measurement (Sakano et al., arXiv:1205.3005)."}, "notes": ["The bands, and so the gap, were made self-consistent with spin–orbit coupling, with no atom moved.", "The crystal has an inversion, which with time reversal keeps every level twofold, so no band's spins are split.", "Coordinates of k are in the reciprocal axes of the conventional cell.", "The remaining notes are on the crystal's structure and ground state.", "The gap of an oxide of Zn, Cd, In or tetravalent Sn in r²SCAN is often half the real one."], "values": {"r²SCAN_gap_without_the_coupling_eV": 2.37, "r²SCAN_gap_with_the_coupling_eV": 2.37, "valence_top_at": "zone-boundary point k = (0.5, 0.5, 0)", "conduction_bottom_at": "Γ", "valence_spin_splitting_meV": 0, "valence_spin_splitting_coefficient_α_eV_Å": 0, "conduction_spin_splitting_meV": 0, "conduction_spin_splitting_coefficient_α_eV_Å": 0}, "structure": {"cell": {"a": 8.849, "c": 10.463}, "sites": [["In", "18f", 0.0422, 0.2669, 0.2066], ["Al", "3a", 0, 0, 0], ["Al", "3b", 0, 0, 0.5], ["O", "18f", 0.0247, 0.1979, 0.4031], ["O", "18f", 0.0266, 0.1829, 0.8878]], "relaxed_in": "r²SCAN", "starting_structure": "a calculated one from the Alexandria database"}, "ground_state": {"method": "r²SCAN", "program": "dft", "energy_above_hull_meV_per_atom": 25, "magnetic_order": "none"}, "notes_on_the_results": {"notes": ["Without the coupling, neither edge is a threefold level that lies clear of the other bands, so no split-off energy is given."]}, "run_times": {"this_property": ["r²SCAN+SOC single point with band energies (20 atoms, 54 k-points, with a search for the band edges): 4.0 min on 16 vCPUs (Intel Xeon)."]}}